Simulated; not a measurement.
{"material": "amorphous B₀.₈Al₀.₂O₁.₅ on monolayer WS₂", "family": "amorphous insulators on monolayer channels", "design": {"channel": "WS2", "host": "B", "guest": "Al", "share": 0.2, "nitrogen": 0}, "what": "one periodic stack of amorphous B₀.₈Al₀.₂O₁.₅ and monolayer WS₂, with two interfaces", "formula": "Al11W12B45H8O88S24", "method": "A stack is periodic, with one perfect trigonal prismatic sheet of 12 formula units between the two faces of a film of the insulator. The film was melted and quenched alone by the learned potential PET-MAD, with every mass set to 25 u, and four hydrogens on each face, which extra anions balance (two H₂O in an oxide). Restraints kept it within 21 Å, the anions apart, and each hydrogen on an anion near its face. That potential, with D3's dispersion, laid the sheet on the film and set the stack's height. Then r²SCAN+rVV10 relaxed its atoms for up to about eight steps at Γ, and r²SCAN at one other k-point lined up the sheet and the film's middle by the potentials at their atoms. The insulator's edges are medians over 6 cells of the glass alone, which PET-MAD quenched and r²SCAN relaxed. They are from PBE0 with 1/ε∞ of exact exchange, in one snapshot of PET-MAD's zero-point and 300 K vibrations. The sheet is cut from the 2H crystal, as r²SCAN+rVV10 relaxes that. Its edges are the free sheet's in HSE06, each moved as spin–orbit coupling moves r²SCAN's. The code is our DFT code, but for the crystal, the spin–orbit shifts and the glass's ε∞, which are VASP's.", "check_against_measurements": {"summary": "This method failed its check, against 20 barriers for holes by photoemission on MoS₂ and WS₂ of one or more layers. A change of insulator was 1.31 eV off (root mean square), where 0.5 was allowed and predicting no change gives 1.28. The values were 1.0 eV off, and the worst, one each of TiO₂ and ZnO, 2.5 eV. Three changes of channel on silica were 0.95 eV off, against 0.57. Six conduction edges by internal photoemission were from 0.4 eV too low to 1.4 eV too high. These figures are from before hydrogen was tethered to the anions in the melt. The channel's gap, which the barrier for electrons subtracts, is unchecked, as are the density, the permittivity and the bonds.", "properties": {}}, "caveats": ["The barriers rest on the dipoles of the film's faces, which the potential and the assumed amount of hydrogen set, and the standard errors leave that out. The potential feels no long-range field, and nothing keeps a film unpolarised. So a stack's barriers are for the film's middle, between faces whose own can differ by 2 eV. An insulator that is grown on a sheet may meet it quite differently, and its screening of the sheet's gap isn't included.", "A stack has a gap if r²SCAN gives it over 0.3 eV at its one k-point. The others are averaged in, and the mean is unsound if they are the majority.", "By our own rule, a cell is partly crystallised if its cations' strongest Bragg peak is over half a perfect crystal's. Glassy ones have 0.15 to 0.4 of it, and some lie between.", "The hybrid's gaps of these glasses can miss those of real films by about 2 eV either way. Silica's is 9.9 eV against a measured 8.9 (Afanas'ev and Stesmans, 2000).", "The quick quench leaves defects in some films, such as molecules of water, or silicon with under four anions."], "this_stack": {"electron_barrier_ev": 3.902, "hole_barrier_ev": 3.325, "r2scan_gap_at_one_k_point_ev": 2.42}, "mean_of_all_stacks": {"electron_barrier_ev": 3.099, "hole_barrier_ev": 4.127, "percent_with_a_gap": 100.0}, "partly_crystallised": false, "strongest_bragg_peak_of_the_cations": 0.16, "closest_pair_across_without_hydrogen": {"atoms": "S–O", "angstrom": 2.91}, "hydrogens_on_no_anion": 0, "quench_ps": 14.7, "structure_from_learned_potential": {"lattice_angstrom": [[10.97, 0.0, 0.0], [-5.485, 9.5, 0.0], [0.0, 0.0, 28.104]], "sites_fractional": [["W", 0.1738, 0.6786, 0.0621], ["S", 0.8412, 0.3444, 0.007], ["S", 0.838, 0.3452, 0.1182], ["W", 0.3409, 0.0119, 0.062], ["S", 0.0064, 0.6776, 0.0063], ["S", 0.0064, 0.6782, 0.1174], ["W", 0.1745, 0.1791, 0.0631], ["S", 0.8414, 0.8473, 0.0066], ["S", 0.8413, 0.844, 0.117], ["W", 0.3411, 0.512, 0.0621], ["S", 0.0076, 0.1807, 0.0092], ["S", 0.0067, 0.1783, 0.1191], ["W", 0.5073, 0.8452, 0.0618], ["S", 0.1727, 0.5099, 0.0072], ["S", 0.1754, 0.5137, 0.1183], ["W", 0.5074, 0.3449, 0.0619], ["S", 0.1738, 0.0134, 0.0066], ["S", 0.1737, 0.0109, 0.1177], ["W", 0.674, 0.6781, 0.0614], ["S", 0.3395, 0.3443, 0.0066], ["S", 0.342, 0.3466, 0.1179], ["W", 0.8401, 0.0119, 0.0629], ["S", 0.5075, 0.6785, 0.006], ["S", 0.5085, 0.6793, 0.117], ["W", 0.6729, 0.178, 0.0621], ["S", 0.3405, 0.8449, 0.0063], ["S", 0.3413, 0.8453, 0.1176], ["W", 0.8394, 0.5112, 0.062], ["S", 0.5072, 0.1781, 0.0062], ["S", 0.5069, 0.1786, 0.1177], ["W", 0.0076, 0.8449, 0.0617], ["S", 0.6737, 0.5111, 0.006], ["S", 0.6736, 0.5127, 0.1173], ["W", 0.0067, 0.3459, 0.0639], ["S", 0.6753, 0.012, 0.0065], ["S", 0.6727, 0.0118, 0.1176], ["B", 0.2853, 0.2339, 0.4394], ["O", 0.9746, 0.2453, 0.413], ["B", 0.4277, 0.6423, 0.2745], ["O", 0.2979, 0.3494, 0.4161], ["O", 0.941, 0.0326, 0.7709], ["B", 0.5324, 0.1306, 0.7663], ["O", 0.8755, 0.7971, 0.7641], ["O", 0.1951, 0.8431, 0.5056], ["O", 0.7864, 0.0361, 0.3063], ["O", 0.2664, 0.2758, 0.8885], ["O", 0.384, 0.7949, 0.5098], ["B", 0.7841, 0.1246, 0.5192], ["O", 0.5669, 0.9491, 0.2368], ["B", 0.0425, 0.3863, 0.4384], ["O", 0.1168, 0.2128, 0.5481], ["O", 0.0295, 0.3926, 0.908], ["O", 0.3273, 0.5086, 0.2767], ["B", 0.8403, 0.899, 0.7552], ["B", 0.7215, 0.5543, 0.5707], ["B", 0.6077, 0.4021, 0.2635], ["Al", 0.4217, 0.7201, 0.6392], ["O", 0.5153, 0.0435, 0.6688], ["B", 0.3399, 0.6309, 0.8442], ["O", 0.9989, 0.5168, 0.8466], ["B", 0.3764, 0.1985, 0.2822], ["B", 0.7064, 0.4418, 0.4915], ["O", 0.4844, 0.4285, 0.7466], ["B", 0.9587, 0.5732, 0.6684], ["O", 0.561, 0.4882, 0.8775], ["O", 0.7127, 0.6821, 0.8265], ["B", 0.8707, 0.9951, 0.3259], ["O", 0.703, 0.4754, 0.2284], ["B", 0.1795, 0.7563, 0.7143], ["O", 0.4851, 0.73, 0.3136], ["O", 0.5274, 0.0239, 0.332], ["O", 0.9553, 0.3785, 0.2236], ["O", 0.1687, 0.0285, 0.5381], ["O", 0.0942, 0.3182, 0.3374], ["O", 0.995, 0.5101, 0.6348], ["B", 0.8221, 0.6991, 0.7989], ["O", 0.2975, 0.9701, 0.8247], ["O", 0.3685, 0.1787, 0.4242], ["B", 0.5845, 0.8402, 0.2248], ["O", 0.8061, 0.1425, 0.7882], ["O", 0.648, 0.3054, 0.5028], ["B", 0.4191, 0.9622, 0.7006], ["O", 0.4968, 0.1118, 0.5909], ["O", 0.1858, 0.171, 0.4727], ["Al", 0.6513, 0.0545, 0.2847], ["B", 0.562, 0.5029, 0.7071], ["O", 0.3848, 0.0809, 0.4994], ["O", 0.2842, 0.8729, 0.6895], ["O", 0.4825, 0.7012, 0.2309], ["O", 0.7314, 0.5982, 0.3759], ["B", 0.094, 0.5124, 0.876], ["O", 0.1017, 0.7629, 0.8476], ["O", 0.4096, 0.7662, 0.8289], ["O", 0.1017, 0.9804, 0.8567], ["B", 0.7391, 0.5648, 0.3301], ["Al", 0.9205, 0.2102, 0.8874], ["O", 0.7504, 0.6914, 0.91], ["O", 0.4603, 0.0237, 0.4285], ["B", 0.2684, 0.7773, 0.4886], ["O", 0.0496, 0.6835, 0.6961], ["B", 0.9307, 0.7985, 0.3173], ["O", 0.4652, 0.9873, 0.7506], ["O", 0.5021, 0.7733, 0.6953], ["O", 0.069, 0.8605, 0.3296], ["B", 0.1566, 0.1418, 0.5211], ["O", 0.9729, 0.1055, 0.915], ["B", 0.6707, 0.5254, 0.4169], ["O", 0.5128, 0.8005, 0.3938], ["Al", 0.5325, 0.8695, 0.5433], ["B", 0.2424, 0.9785, 0.516], ["B", 0.624, 0.7112, 0.5796], ["B", 0.9206, 0.1266, 0.7953], ["B", 0.1269, 0.5349, 0.6191], ["O", 0.2427, 0.6282, 0.6439], ["O", 0.3868, 0.266, 0.8087], ["B", 0.4062, 0.0947, 0.4477], ["Al", 0.047, 0.3247, 0.5428], ["O", 0.73, 0.0877, 0.4034], ["B", 0.7273, 0.1636, 0.822], ["B", 0.4963, 0.0165, 0.6202], ["O", 0.5778, 0.4349, 0.6695], ["B", 0.1454, 0.8119, 0.3531], ["O", 0.2075, 0.7347, 0.7595], ["O", 0.6337, 0.0499, 0.5226], ["O", 0.232, 0.5955, 0.8792], ["B", 0.1575, 0.9036, 0.8436], ["O", 0.7439, 0.4838, 0.4445], ["O", 0.5028, 0.6521, 0.6053], ["O", 0.3621, 0.0683, 0.2918], ["O", 0.8811, 0.6152, 0.8077], ["B", 0.9947, 0.6349, 0.8318], ["O", 0.8599, 0.8694, 0.3127], ["B", 0.4555, 0.3042, 0.7661], ["Al", 0.4039, 0.4018, 0.8471], ["O", 0.7224, 0.8799, 0.734], ["O", 0.8617, 0.2166, 0.5518], ["Al", 0.5517, 0.1545, 0.5333], ["B", 0.0155, 0.2161, 0.3669], ["B", 0.1197, 0.6305, 0.4148], ["Al", 0.0968, 0.1274, 0.8731], ["O", 0.2141, 0.6915, 0.4501], ["B", 0.7047, 0.4715, 0.6487], ["O", 0.3615, 0.5271, 0.8301], ["O", 0.4938, 0.2145, 0.7444], ["O", 0.1068, 0.2719, 0.2383], ["O", 0.0635, 0.3894, 0.4838], ["O", 0.8549, 0.6568, 0.304], ["O", 0.6329, 0.4437, 0.3108], ["B", 0.8414, 0.3104, 0.245], ["O", 0.6083, 0.1638, 0.8067], ["B", 0.6727, 0.6168, 0.8712], ["O", 0.7133, 0.4522, 0.6007], ["O", 0.622, 0.6444, 0.7089], ["B", 0.3879, 0.9912, 0.3224], ["O", 0.8424, 0.103, 0.4785], ["O", 0.4149, 0.5584, 0.3737], ["O", 0.4812, 0.8884, 0.6045], ["B", 0.4729, 0.6982, 0.3615], ["O", 0.7274, 0.2344, 0.2677], ["Al", 0.5537, 0.9732, 0.392], ["Al", 0.2146, 0.3409, 0.2935], ["O", 0.6512, 0.812, 0.5467], ["O", 0.9668, 0.0756, 0.3606], ["O", 0.0569, 0.4882, 0.4078], ["O", 0.2834, 0.231, 0.2992], ["Al", 0.3482, 0.8483, 0.7932], ["O", 0.7606, 0.1814, 0.8686], ["B", 0.4206, 0.4719, 0.4065], ["O", 0.7341, 0.5468, 0.5226], ["O", 0.8187, 0.5257, 0.6779], ["O", 0.0821, 0.7015, 0.3831], ["O", 0.7093, 0.8659, 0.2041], ["O", 0.1306, 0.4644, 0.5809], ["B", 0.6101, 0.7619, 0.7125], ["O", 0.0145, 0.2006, 0.8324], ["O", 0.2888, 0.8752, 0.3463], ["O", 0.7207, 0.6683, 0.5889], ["B", 0.8369, 0.1334, 0.4326], ["O", 0.5388, 0.4948, 0.4307], ["O", 0.4848, 0.2859, 0.2517], ["H", 0.7117, 0.7797, 0.2013], ["H", 0.0473, 0.3187, 0.2303], ["H", 0.1589, 0.2773, 0.21], ["H", 0.7853, 0.5559, 0.2417], ["H", 0.3383, 0.0734, 0.8218], ["H", 0.0899, 0.4104, 0.9361], ["H", 0.2869, 0.2947, 0.9223], ["H", 0.8206, 0.787, 0.9027]]}, "structure_after_r2scan": {"lattice_angstrom": [[10.97, 0.0, 0.0], [-5.485, 9.5, 0.0], [0.0, 0.0, 28.104]], "sites_fractional": [["W", 0.2093, 0.7737, 0.0662], ["S", 0.8753, 0.4407, 0.0112], ["S", 0.8749, 0.4407, 0.1229], ["W", 0.3763, 0.1071, 0.0662], ["S", 0.0415, 0.7722, 0.0104], ["S", 0.0429, 0.7746, 0.122], ["W", 0.21, 0.2743, 0.0665], ["S", 0.8745, 0.9389, 0.0105], ["S", 0.8779, 0.9415, 0.1216], ["W", 0.3753, 0.6067, 0.0662], ["S", 0.0438, 0.2767, 0.0114], ["S", 0.0429, 0.2735, 0.1223], ["W", 0.5426, 0.9407, 0.0659], ["S", 0.208, 0.606, 0.0106], ["S", 0.2101, 0.6082, 0.1226], ["W", 0.5424, 0.44, 0.0669], ["S", 0.2095, 0.1077, 0.0102], ["S", 0.2092, 0.1065, 0.1219], ["W", 0.709, 0.7738, 0.0666], ["S", 0.3764, 0.4401, 0.0105], ["S", 0.3757, 0.4408, 0.1226], ["W", 0.8761, 0.107, 0.0661], ["S", 0.5425, 0.7732, 0.0103], ["S", 0.5411, 0.7738, 0.1216], ["W", 0.7091, 0.2736, 0.0668], ["S", 0.3756, 0.9403, 0.0102], ["S", 0.3763, 0.9404, 0.122], ["W", 0.875, 0.607, 0.0668], ["S", 0.5433, 0.2744, 0.0107], ["S", 0.542, 0.2727, 0.1226], ["W", 0.0424, 0.9403, 0.0657], ["S", 0.7081, 0.6063, 0.0113], ["S", 0.7087, 0.6076, 0.1228], ["W", 0.0424, 0.4416, 0.0673], ["S", 0.7103, 0.1084, 0.0102], ["S", 0.7095, 0.1063, 0.1223], ["B", 0.2783, 0.2051, 0.4391], ["O", 0.9663, 0.2205, 0.4138], ["B", 0.4271, 0.6109, 0.2732], ["O", 0.2895, 0.324, 0.4193], ["O", 0.9203, 0.0077, 0.7754], ["B", 0.515, 0.1158, 0.7658], ["O", 0.8687, 0.7801, 0.7592], ["O", 0.1975, 0.8201, 0.5041], ["O", 0.7875, 0.0189, 0.3072], ["O", 0.2507, 0.2693, 0.8855], ["O", 0.3847, 0.7688, 0.507], ["B", 0.775, 0.0936, 0.5197], ["O", 0.5686, 0.9144, 0.2367], ["B", 0.0313, 0.3606, 0.4392], ["O", 0.111, 0.1837, 0.5456], ["O", 0.0075, 0.3836, 0.9087], ["O", 0.3185, 0.4805, 0.2743], ["B", 0.828, 0.8797, 0.7539], ["B", 0.7005, 0.5301, 0.5705], ["B", 0.6036, 0.3772, 0.2619], ["Al", 0.4099, 0.7118, 0.6335], ["O", 0.5055, 0.0352, 0.6686], ["B", 0.3251, 0.6197, 0.8432], ["O", 0.9992, 0.5059, 0.8423], ["B", 0.3748, 0.1757, 0.2824], ["B", 0.6976, 0.4224, 0.491], ["O", 0.4707, 0.4157, 0.7423], ["B", 0.9505, 0.5373, 0.6691], ["O", 0.5487, 0.466, 0.8719], ["O", 0.7083, 0.6543, 0.8212], ["B", 0.8688, 0.974, 0.3267], ["O", 0.6996, 0.4491, 0.2267], ["B", 0.1661, 0.7401, 0.7102], ["O", 0.4833, 0.6981, 0.3125], ["O", 0.5221, 0.9929, 0.3307], ["O", 0.9476, 0.35, 0.2257], ["O", 0.1699, 0.0031, 0.5386], ["O", 0.096, 0.2975, 0.3402], ["O", 0.9863, 0.4606, 0.6413], ["B", 0.8178, 0.6775, 0.7925], ["O", 0.2685, 0.9579, 0.8214], ["O", 0.3678, 0.1582, 0.4234], ["B", 0.5942, 0.809, 0.2266], ["O", 0.7787, 0.1127, 0.7902], ["O", 0.6498, 0.2872, 0.5019], ["B", 0.4072, 0.9493, 0.6989], ["O", 0.5025, 0.1123, 0.5903], ["O", 0.1751, 0.1293, 0.4705], ["Al", 0.6477, 0.0255, 0.2839], ["B", 0.5546, 0.4844, 0.7033], ["O", 0.3842, 0.059, 0.4979], ["O", 0.2772, 0.8517, 0.6855], ["O", 0.493, 0.6683, 0.2305], ["O", 0.7235, 0.5743, 0.3744], ["B", 0.0837, 0.4984, 0.8758], ["O", 0.0799, 0.7496, 0.8481], ["O", 0.3816, 0.7551, 0.8283], ["O", 0.0814, 0.9661, 0.8624], ["B", 0.7326, 0.5409, 0.3286], ["Al", 0.8979, 0.1972, 0.8905], ["O", 0.7705, 0.6351, 0.9011], ["O", 0.4516, 0.9957, 0.4261], ["B", 0.2695, 0.7532, 0.4863], ["O", 0.0424, 0.6656, 0.6881], ["B", 0.9248, 0.7749, 0.3167], ["O", 0.4444, 0.9724, 0.7495], ["O", 0.5009, 0.7547, 0.6872], ["O", 0.0639, 0.8354, 0.3279], ["B", 0.1503, 0.1102, 0.5196], ["O", 0.9655, 0.1104, 0.921], ["B", 0.665, 0.5052, 0.416], ["O", 0.505, 0.7709, 0.3925], ["Al", 0.5264, 0.8388, 0.5445], ["B", 0.2434, 0.9547, 0.515], ["B", 0.6195, 0.7043, 0.5718], ["B", 0.895, 0.1006, 0.7985], ["B", 0.1177, 0.4978, 0.6206], ["O", 0.2345, 0.6039, 0.6418], ["O", 0.3637, 0.2531, 0.8043], ["B", 0.4032, 0.0707, 0.4459], ["Al", 0.0372, 0.292, 0.5423], ["O", 0.7229, 0.0587, 0.4036], ["B", 0.7042, 0.1423, 0.8233], ["B", 0.492, 0.0122, 0.6192], ["O", 0.573, 0.4114, 0.6679], ["B", 0.1399, 0.7852, 0.3507], ["O", 0.1842, 0.7232, 0.757], ["O", 0.625, 0.0235, 0.5226], ["O", 0.222, 0.5739, 0.8805], ["B", 0.134, 0.8907, 0.8449], ["O", 0.7412, 0.4701, 0.445], ["O", 0.4823, 0.6672, 0.5855], ["O", 0.3611, 0.045, 0.2913], ["O", 0.8811, 0.5968, 0.7993], ["B", 0.988, 0.6201, 0.828], ["O", 0.8544, 0.8464, 0.3139], ["B", 0.4383, 0.2913, 0.7629], ["Al", 0.3888, 0.3913, 0.8433], ["O", 0.7121, 0.8602, 0.731], ["O", 0.8535, 0.1834, 0.553], ["Al", 0.5516, 0.1346, 0.5314], ["B", 0.0128, 0.1934, 0.3684], ["B", 0.1132, 0.6058, 0.4138], ["Al", 0.0777, 0.1162, 0.8772], ["O", 0.2121, 0.6687, 0.4476], ["B", 0.702, 0.4471, 0.6487], ["O", 0.3556, 0.5236, 0.827], ["O", 0.4811, 0.2025, 0.7435], ["O", 0.0887, 0.2326, 0.2438], ["O", 0.0519, 0.3642, 0.4848], ["O", 0.8485, 0.6339, 0.3027], ["O", 0.6282, 0.4189, 0.3092], ["B", 0.831, 0.2809, 0.2454], ["O", 0.5882, 0.1464, 0.8066], ["B", 0.6735, 0.582, 0.8649], ["O", 0.7201, 0.4433, 0.6005], ["O", 0.619, 0.6266, 0.7028], ["B", 0.3839, 0.9633, 0.3208], ["O", 0.8351, 0.0755, 0.4789], ["O", 0.4027, 0.5275, 0.3733], ["O", 0.4703, 0.8828, 0.6032], ["B", 0.4655, 0.6677, 0.3604], ["O", 0.7141, 0.2034, 0.2662], ["Al", 0.5476, 0.944, 0.3912], ["Al", 0.2112, 0.3155, 0.2949], ["O", 0.6765, 0.8165, 0.5426], ["O", 0.9651, 0.0531, 0.3616], ["O", 0.0444, 0.4622, 0.4087], ["O", 0.2835, 0.2087, 0.3008], ["Al", 0.3218, 0.8363, 0.7918], ["O", 0.7386, 0.1652, 0.8697], ["B", 0.4114, 0.445, 0.407], ["O", 0.7057, 0.5218, 0.5224], ["O", 0.8103, 0.4882, 0.6797], ["O", 0.0765, 0.6762, 0.3815], ["O", 0.7259, 0.8408, 0.2109], ["O", 0.12, 0.4276, 0.5823], ["B", 0.6061, 0.7437, 0.7069], ["O", 0.9869, 0.1778, 0.8355], ["O", 0.2825, 0.8453, 0.3432], ["O", 0.6788, 0.6308, 0.5903], ["B", 0.8294, 0.1062, 0.433], ["O", 0.532, 0.4702, 0.43], ["O", 0.4796, 0.2618, 0.2505], ["H", 0.7308, 0.756, 0.2067], ["H", 0.0342, 0.2823, 0.2336], ["H", 0.1214, 0.2069, 0.2159], ["H", 0.7819, 0.5296, 0.24], ["H", 0.3087, 0.0613, 0.8179], ["H", 0.0605, 0.3913, 0.9377], ["H", 0.277, 0.2944, 0.9185], ["H", 0.8494, 0.727, 0.895]]}, "definitions": "The barrier for holes is the channel's valence edge less the insulator's, and that for electrons is the insulator's conduction edge less the channel's. By our own rule, the glass's valence edge passes over one filled level for every 20 anions, which in oxides usually puts it 0.2 to 0.7 eV under the highest, and with nitrogen can put it further. Its conduction edge passes over up to as many empty levels that are spread over fewer than ten atoms.", "run_times": ["r²SCAN and HSE06 on the channel in our DFT code, 2 runs (3 to 12 atoms): 22 to 28 s each on 16 vCPUs (AMD EPYC, Intel Xeon).", "melt, quench and vibrations of the glass with PET-MAD, 6 runs (125 atoms): 2,141 to 2,921 s each on 4 vCPUs (AMD EPYC).", "r²SCAN relaxation of the glass in our DFT code, 6 runs (125 atoms): 354 to 1,582 s each on 16 vCPUs (AMD EPYC, Intel Xeon).", "levels of the glass in our DFT code, once with HSE06 and twice with dielectric-dependent PBE0, 6 runs (125 atoms): 179 to 398 s each on 16 vCPUs (AMD EPYC, Intel Xeon).", "melt and quench of the film with PET-MAD, 16 runs (152 atoms): 2,791 to 3,656 s each on 4 vCPUs (AMD EPYC).", "relaxation of the sheet on the film with PET-MAD and D3, 16 runs (188 atoms): 478 to 703 s each on 4 vCPUs (AMD EPYC).", "r²SCAN+rVV10 relaxation of the stack in our DFT code, 16 runs (188 atoms): 52 to 246 s each on 16 vCPUs (AMD EPYC, Intel Xeon)."]}